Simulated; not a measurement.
{"formula": "Pd4AlSn", "space_group": "Pnma", "property": "electric field gradients and quadrupole couplings", "method": {"name": "r²SCAN", "program": "our DFT code", "known_error": "In our tests on 74 crystals, 83 quadrupole couplings of various elements lay typically 10% from the measured ones, and within 25% four times in five, though small ones can be far off."}, "notes": ["The gradients are for atoms at rest. Vzz is the tensor's principal value of largest size. A coupling is the size of eQVzz/h, for the isotope's tabulated quadrupole moment Q (Stone, IAEA, INDC(NDS)-0833, 2021). A site's number counts its element's sites in the structure's order.", "Spin–orbit coupling is left out, which can move the gradients at and beside Sn. In our tests it moved some heavy elements' by next to nothing, and Bi's in Bi₂Se₃ by over half."], "caution": "Some of these results are doubtful; see the notes after them.", "values": {"sites": {"Pd1": {"Vzz_1e21_V_per_m2": 5.51, "asymmetry": 0.57, "isotope": "105Pd", "quadrupole_coupling_size_MHz": 87.9, "highest_NQR_line_MHz": 25.0}, "Pd2": {"Vzz_1e21_V_per_m2": 3.86, "asymmetry": 0.28, "isotope": "105Pd", "quadrupole_coupling_size_MHz": 61.6, "highest_NQR_line_MHz": 18.2}, "Pd3": {"Vzz_1e21_V_per_m2": 3.36, "asymmetry": 0.28, "isotope": "105Pd", "quadrupole_coupling_size_MHz": 53.6, "highest_NQR_line_MHz": 15.8}, "Pd4": {"Vzz_1e21_V_per_m2": 4.55, "asymmetry": 0.45, "isotope": "105Pd", "quadrupole_coupling_size_MHz": 72.6, "highest_NQR_line_MHz": 21.0}, "Al": {"Vzz_1e21_V_per_m2": -0.75, "asymmetry": 0.03, "Vzz_axis": "at 53° to its shortest bond (to Pd)", "isotope": "27Al", "quadrupole_coupling_size_MHz": 2.66, "highest_NQR_line_MHz": 0.797}, "Sn": {"Vzz_1e21_V_per_m2": 13.8, "asymmetry": 0.35}}}, "structure": {"cell": {"a": 7.043, "b": 3.313, "c": 16.301}, "sites": [["Pd", "4c", 0.0151, 0.25, 0.0669], ["Pd", "4c", 0.0517, 0.25, 0.7947], ["Pd", "4c", 0.1222, 0.25, 0.5528], ["Pd", "4c", 0.1313, 0.25, 0.3429], ["Al", "4c", 0.2516, 0.25, 0.9453], ["Sn", "4c", 0.2631, 0.25, 0.1868]], "relaxed_in": "r²SCAN", "starting_structure": "a calculated one from the Alexandria database"}, "ground_state": {"method": "r²SCAN", "program": "our DFT code", "energy_above_hull_meV_per_atom": 29, "magnetic_order": "none"}, "notes_on_the_results": {"notes": ["Among the atoms of Al, Vzz lies along 2 different directions.", "By Löwdin's projections, Al's p orbital along the axis of Vzz holds 0.76 electrons, and the two across it 0.71 each on average. These counts move charge from anions to cations, so they compare only between sites with like neighbours, and to about 0.03 electron. In our tests an imbalance of under 0.2 electron followed the gradient poorly.", "The gradient at Pd1, Pd2, Pd3 and Pd4 is what is left of large parts that cancel. In our repeats of gradients over 0.3 × 10²¹ V/m² that passed our other checks, our DFT code's and VASP's sizes differed by over a quarter at 3 of 36 sites of Pd and 12 of 55 of Pt.", "At Pd1, Pd2, Pd3, Pd4 and Sn, a coarser mesh of k-points may change the gradient by up to a quarter, or by 0.04 × 10²¹ V/m² where it is small."]}, "run_times": {"this_property": ["Our DFT code, r²SCAN single point with electric field gradients, 2 runs (24 atoms): 47 s (315 k-points) and 50 s (504 k-points) on 16 vCPUs (Intel Xeon).", "Our DFT code, r²SCAN single point (24 atoms, 315 k-points): 53 s on 16 vCPUs (Intel Xeon).", "Together these used 40 vCPU-minutes."]}}